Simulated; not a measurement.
{"formula": "EuI3O9", "space_group": "P2_1/c", "property": "magnetic ordering temperature, exchange couplings and magnons", "method": {"name": "r²SCAN+U (U = 5.4 eV on Eu) linear response, with a classical Monte Carlo", "program": "The DFT code and UppASD 6.0.2", "known_error": "Our tests had too few crystals with such spins to give its error."}, "notes": ["These values belong to the calculated collinear order, which may well not be the real one, and another order would have others.", "The spins are turned slightly, with all the electrons free to relax, and the energy is mapped on E = −Σ J e·e over pairs of unit vectors, so a positive J favours parallel spins.", "The response is on a k-mesh of 30 points, with 532 empty bands and a smearing of 0.05 eV.", "The Curie–Weiss temperature is much rougher than an ordering temperature, and can have the wrong sign where couplings compete.", "With the same couplings, quantum spins S would have mean-field and Curie–Weiss temperatures (S + 1)/S times as large as these classical ones.", "The model leaves out the spins' dipolar energy, which matters where they order at a few kelvin.", "With a U the couplings and magnons may still be too strong. Classical spins order too low, which can hide that in the temperature.", "The values leave out spin–orbit coupling.", "The remaining notes are on the crystal's structure and ground state.", "r²SCAN puts Eu's filled 4f levels too high, which narrows the gap of a compound of divalent Eu or closes it, and its volume can be 5% too small. It also binds trivalent Eu too weakly, by about 0.6 eV for each Eu atom beyond its usual error, in our test against measurement.", "Beside the open 4f shell of trivalent Ce, Eu or Yb, the gap in r²SCAN usually opens at the 4f levels, and was 4 to 8 times too narrow in our tests on five oxides.", "r²SCAN can choose the wrong magnetic order, or give one to a crystal that really has none."], "caution": "Some of these results are doubtful; see the notes after them.", "structure": {"cell": {"a": 8.784, "b": 5.913, "c": 16.7, "beta": 114.64}, "sites": [["Eu", "4e", 0.1385, 0.2295, 0.098], ["I", "4e", 0.0698, 0.1836, 0.3506], ["I", "4e", 0.3587, 0.6419, 0.5221], ["I", "4e", 0.4176, 0.5962, 0.8001], ["O", "4e", 0.0638, 0.0575, 0.702], ["O", "4e", 0.0964, 0.6086, 0.6705], ["O", "4e", 0.0948, 0.088, 0.4594], ["O", "4e", 0.1319, 0.594, 0.4898], ["O", "4e", 0.3347, 0.5941, 0.8833], ["O", "4e", 0.3449, 0.1821, 0.2555], ["O", "4e", 0.3603, 0.0876, 0.9469], ["O", "4e", 0.3662, 0.0061, 0.6323], ["O", "4e", 0.4016, 0.0266, 0.1201]], "relaxed_in": "r²SCAN", "starting_structure": "a calculated one from the Materials Project"}, "values": {"curie_temperature_K": null}, "ground_state": {"method": "r²SCAN", "program": "dft", "energy_above_hull_meV_per_atom": 0, "magnetic_order": "ferromagnetic", "kind_of_order_is_decided_in_this_method": false}, "notes_on_the_results": {"notes": ["None of the figures below is given as a value, since its Eu has the moment of the trivalent ion, whose real orbital moment cancels its spin, so that the real crystal may lack the model's spins on Eu.", "In this calculation it is an insulator. Its spins are Eu 6.00 μB, with what they induce around them.", "The chief couplings in meV, each with the first atom's number of such neighbours: Eu–Eu +0.02 (1 at 4.17 Å), +0.10 (1 at 4.50 Å), −0.01 (2 at 6.93 Å).", "All of one atom's couplings add up to: Eu +0.11 meV. The model fades them out between 7 and 14 Å, and each sum is of the faded ones, though the chief couplings are given whole.", "Cooled in UppASD, the model ends in another collinear order, 0.02 meV per spin below this order. That gain is 29.6% of the cooled state's energy. In that state the Eu–Eu pairs at 6.93 Å that are parallel in this order have a mean cosine of −1.00, and the Eu–Eu pairs at 8.70 Å that are parallel in this order have a mean cosine of −1.00.", "In a classical Monte Carlo (UppASD) the cooled state orders at 0.24 K, against 0.63 K in mean field. That state isn't the collinear order that was calculated. Couplings from small turns may not hold so far from the calculated order, so they suggest only that turning some spins would lower it. In one direction its order has next to no stiffness, since its layers or chains are hardly coupled or since couplings cancel, and a lone layer or chain of such spins never quite orders. So the Monte Carlo's figure is only an estimate: the temperature at which the order spreads across the finite sample that was simulated, or across one of its layers. Whether and where the real crystal orders would depend on its anisotropy and on quantum fluctuations, which are left out. The Curie–Weiss temperature is +0.44 K for these classical spins.", "In our tests this response put near neighbours' couplings up to about 4 meV too far in favour of the order that it started from. With couplings as weak as these, that can decide whether the order is stable, and raise its temperature and its magnons' energies and speeds.", "The remaining notes are on the crystal's structure and ground state.", "Its Eu has a moment of about 6 μB, which marks it as trivalent, or nearly so. The real trivalent ion has no moment in its ground state, since its orbital moment, which is left out here, cancels its spin. r²SCAN also puts its one empty majority-spin 4f level at or just above the Fermi level, which closes any real gap or makes it far too narrow.", "The magnetic order is undecided, since the lowest states are too close to rank with confidence.", "The ground state's band edges weren't searched for again with spin–orbit coupling, so its gap with that may be too wide."]}, "run_times": {"this_property": ["r²SCAN+U single point (52 atoms, 24 k-points, spin-polarised, light settings): 26 s on 16 vCPUs (Intel Xeon).", "r²SCAN+U single point with exchange couplings (52 atoms, 30 k-points, spin-polarised): 15 min on 32 vCPUs (Intel Xeon).", "UppASD, classical Heisenberg Monte Carlo temperature scan with the model's ground state (4 spins and 96 couplings per cell, supercells of some thousands of spins): 38 s on 16 vCPUs (AMD EPYC).", "Together these used 8.3 vCPU-hours."]}}